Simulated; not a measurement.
{"formula": "Tl3PO4", "space_group": "P6_3", "property": "dielectric response", "method": {"name": "r²SCAN perturbation theory, at 0 K", "program": "dft", "known_error": "In our tests against measurements, in r²SCAN, electronic permittivities of main-group and closed-shell compounds were typically 4% too high (65 crystals), and static ones under 20 were 4% off (85, mostly measured at room temperature)."}, "notes": ["The indices and the reflectance, at normal incidence, hold well below the gap and above the vibrations, and the polarisability is by Clausius and Mossotti's relation. A single permittivity is a mean over directions, and the single index and the reflectance follow from the mean electronic permittivity. The principal indices are listed lowest first, and the birefringence is their spread.", "Tensors have x along a and y in the plane of a and b, and a Born tensor is that of the atom at its site's listed position, with a row for each direction of the field. An element's sites are numbered in the structure's order.", "The listed frequencies are harmonic, at Γ and transverse, with each degenerate set given once. Stability away from Γ wasn't calculated.", "The static permittivity is for a cell that keeps its shape, so it leaves out any part from a piezoelectric strain.", "The values leave out spin–orbit coupling.", "The remaining notes are on the crystal's structure and ground state.", "The gap in r²SCAN is typically 20 to 30% too narrow, by our tests.", "With spin–orbit coupling a gap in r²SCAN is usually too narrow, so it needn't be nearer the real one than the gap without."], "values": {"static_permittivity": 12.9, "electronic_permittivity": 4.26, "ionic_permittivity": 8.67, "refractive_index": 2.06, "principal_refractive_indices": [2.045, 2.045, 2.101], "birefringence": 0.056, "reflectance_below_the_gap": 0.121, "electronic_polarisability_Å3_per_formula_unit": 19.9, "static_permittivity_tensor": [[10.5, 0, 0], [0, 10.5, 0], [0, 0, 17.8]], "electronic_permittivity_tensor": [[4.18, 0, 0], [0, 4.18, 0], [0, 0, 4.42]], "born_charges_e": [{"site": "Tl", "mean": 1.76, "tensor": [[1.76, 0.02, 0], [0, 1.84, -0.11], [-0.04, -0.03, 1.67]]}, {"site": "P", "mean": 3.68, "tensor": [[3.53, 0.24, 0], [-0.24, 3.53, 0], [0, 0, 3.97]]}, {"site": "O1", "mean": -2.33, "tensor": [[-2.0, -0.1, 0], [0.1, -2.0, 0], [0, 0, -2.98]]}, {"site": "O2", "mean": -2.21, "tensor": [[-2.63, -0.42, 0.23], [-0.32, -1.98, 0.58], [0.09, 0.73, -2.0]]}], "infrared_active_frequencies_cm-1": [33, 50, 56, 86, 101, 128, 187, 204, 410, 533, 551, 897, 938, 983], "permittivity_that_each_adds": [1.82, 0.08, 0.57, 0.85, 0.95, 2.28, 0.61, 0.83, 0.02, 0.1, 0.19, 0.04, 0.11, 0.24], "other_optical_frequencies_cm-1": [34, 42, 46, 53, 67, 84, 119, 125, 175, 198, 405, 532, 545, 898, 942, 1010], "highest_polar_longitudinal_frequency_cm-1": 1027}, "structure": {"cell": {"a": 8.527, "c": 5.088}, "sites": [["Tl", "6c", 0.0904, 0.3594, 0], ["P", "2b", "1/3", "2/3", 0.4871], ["O", "2b", "1/3", "2/3", 0.1794], ["O", "6c", 0.1383, 0.5374, 0.5829]], "relaxed_in": "r²SCAN", "starting_structure": "a calculated one from the Materials Project"}, "ground_state": {"method": "r²SCAN", "program": "dft", "energy_above_hull_meV_per_atom": 0, "magnetic_order": "none"}, "notes_on_the_results": {"notes": ["Of the 8.67 that the ions add to the mean permittivity, 2.28 comes from the vibration at 128 cm⁻¹ (kinetic energy 74% O and 17% P), 1.82 from that at 33 cm⁻¹ (83% Tl and 14% O) and 0.95 from that at 101 cm⁻¹ (53% Tl and 38% O). The polar vibrations' mean frequency, weighted by what each adds and taken over inverse squares, is 62 cm⁻¹.", "The lowest optical vibration's kinetic energy is 83% Tl and 14% O, and the highest one's 55% O and 45% P."]}, "run_times": {"this_property": ["r²SCAN DFPT Γ-point phonons, permittivity and Born charges with their ground state (16 atoms, 45 k-points, further k-points of its own for the field's response): 36 s on 16 vCPUs (AMD EPYC)."]}}